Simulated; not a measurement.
{"material": "amorphous Si₆₃C₃₁N₆ at 2.505 g/cm³", "family": "covalent amorphous films", "design": {"base": "Si", "second": "N", "second_percent": 6, "third": "C", "third_percent": 31, "fourth": null, "fourth_percent": 0, "packing": 99}, "nominal_atomic_percent": {"C": 31.0, "N": 6.0, "Si": 63.0}, "method": "One cell of this glass, which learned potentials quenched from the melt and DFT then relaxed. One cell's values scatter about the glass's. Springs hindered gas molecules from forming while it was hot, and where there is Si they also hinder any O from bonding to C or H. The density is an input. So fast a quench leaves far more dangling bonds than a real film has, and the composition may really crystallise or unmix. VASP then calculated the cells in r²SCAN+rVV10 at one k-point, without spin. A cell counts as relaxed if no force is over 0.15 eV/Å. A learned potential proposes how the ions follow a strain or a field, and directions in which it slides are pinned. That can leave one cell's modulus a fifth too high. The moduli are Voigt's averages, an upper bound. Neighbours are counted within 0.4 Å of the sum of their covalent radii but not across four-membered rings, and their means are over the atoms other than hydrogen. The mean bond length averages each kind of bond's median, and leaves out bonds to hydrogen. The formation energy is from the elements' crystals and molecules, whose runs had their own cutoff and k-meshes, with no correction. The electrons' responses are plain r²SCAN's. The spectrum is of independent electrons on a finer mesh, with the empty bands raised by HSE06's shift. The index is at 633 nm, from ε∞ in a finite field, with that spectrum's dispersion. A defect's absorption can pull a cell's index below √ε∞.", "check_against_measurements": {"summary": "Against measurements on deposited films, at their measured densities, this method's mean error, and its root-mean-square error in a change, were: Young's modulus 15% high and 31% (9 cases, and 4 with no value); index 31% high and 76% (10 cases, and 7 with no value); dielectric constant κ 4% low and 23% (13 cases, and 1 with no value). Over amorphous materials of all sorts, they were 1% high and 2% for 50 bond lengths, and 1% high and 13% for 53 coordination numbers. The index did no better than predicting no change. No formation energy or thermal conductivity was compared.", "properties": {"Young's modulus": {"bar": "missed, with an error in a change of 31%, against a bar of 22% and 143% for predicting no change", "least_change_taken_as_resolved": "37%"}, "dielectric constant κ": {"bar": "missed, with an error in a change of 23%, against a bar of 15% and 40% for predicting no change", "least_change_taken_as_resolved": "27%"}, "mean bond length": {"bar": "missed, with an error in a change of 2.7% among films, against a bar of 2% and 22% for predicting no change", "least_change_taken_as_resolved": "4%"}, "mean coordination number": {"bar": "missed, with an error in a change of 13% (15% among films), against a bar of 10% and 69% for predicting no change", "least_change_taken_as_resolved": "17%"}}, "failed": {"refractive index": "an error in a change of 76%, against a bar of 3.5% and 18% for predicting no change"}}, "atoms_in_the_cell": {"C": 31, "N": 6, "Si": 63}, "density_g_per_cm3": 2.505, "youngs_modulus_gpa": 176.769, "mean_coordination": 3.86, "mean_bond_length_angstrom": 2.046, "formation_energy_ev_per_atom": 0.178, "pressure_gpa": -6.66, "bulk_modulus_gpa": 93.763, "shear_modulus_gpa": 74.537, "failures": [], "structure_from_the_learned_potential": {"cubic_cell_side_angstrom": 11.384, "positions_angstrom": {"C": [[8.57, 1.682, 0.81], [3.285, 3.157, 8.187], [1.813, 3.977, 0.701], [4.703, 0.771, 6.181], [5.872, 5.667, 3.06], [5.53, 4.411, 6.917], [7.989, 5.192, 1.099], [1.809, 8.687, 9.42], [7.71, 8.028, 2.855], [6.295, 0.012, 3.595], [4.337, 9.631, 10.763], [7.128, 2.883, 9.876], [4.981, 4.357, 0.562], [0.173, 3.747, 7.389], [6.971, 8.859, 9.597], [6.839, 10.34, 1.049], [0.748, 5.705, 9.716], [0.895, 2.203, 9.952], [3.36, 0.43, 9.136], [5.513, 5.773, 4.472], [3.271, 6.33, 7.985], [5.119, 2.95, 3.787], [3.2, 7.544, 5.504], [4.42, 9.458, 7.79], [2.642, 4.449, 5.522], [7.189, 2.16, 1.411], [3.03, 5.572, 2.827], [7.006, 0.225, 8.22], [3.208, 6.76, 11.243], [6.181, 7.31, 7.027], [10.142, 3.816, 10.973]], "N": [[0.616, 6.521, 6.692], [9.65, 1.582, 8.893], [10.421, 6.942, 4.338], [6.024, 7.319, 0.518], [5.491, 5.826, 9.504], [9.597, 5.712, 7.923]], "Si": [[2.274, 6.879, 9.514], [8.89, 6.678, 9.18], [9.48, 0.115, 5.742], [6.637, 7.039, 8.852], [10.353, 10.335, 10.879], [9.275, 9.184, 5.866], [0.602, 3.972, 10.602], [2.153, 5.784, 1.122], [10.752, 5.225, 4.016], [8.601, 4.699, 6.849], [6.872, 8.888, 6.225], [11.305, 2.073, 8.363], [6.066, 9.015, 11.22], [8.903, 0.151, 8.093], [4.227, 8.913, 2.631], [9.387, 5.537, 11.264], [3.23, 9.836, 9.17], [3.998, 6.916, 3.892], [7.54, 0.947, 4.675], [2.717, 2.151, 9.666], [8.912, 9.157, 9.264], [1.796, 0.618, 1.793], [4.315, 7.695, 7.103], [6.556, 9.575, 2.768], [4.336, 10.266, 6.109], [10.163, 2.703, 1.213], [3.477, 1.311, 7.464], [8.274, 11.287, 0.215], [3.952, 1.154, 1.138], [11.148, 1.497, 4.826], [10.439, 3.608, 5.81], [8.931, 4.327, 2.582], [0.886, 8.866, 11.01], [2.897, 10.687, 3.539], [6.283, 9.879, 8.192], [4.664, 4.453, 2.444], [2.166, 9.162, 5.309], [8.958, 2.504, 10.267], [6.723, 3.667, 0.291], [0.123, 6.638, 0.016], [6.534, 5.781, 6.078], [6.885, 3.348, 7.858], [1.944, 3.323, 6.866], [6.451, 1.274, 6.777], [7.153, 2.841, 3.29], [1.761, 4.565, 3.807], [0.268, 0.959, 11.289], [4.558, 0.121, 10.571], [3.199, 8.608, 0.475], [1.21, 0.971, 6.647], [6.717, 0.946, 9.92], [11.287, 7.802, 5.705], [3.5, 3.213, 0.208], [1.114, 2.866, 2.193], [2.304, 6.173, 6.389], [4.948, 6.11, 11.145], [6.969, 6.633, 1.881], [11.315, 5.497, 7.99], [4.391, 4.88, 8.281], [6.123, 0.592, 1.791], [4.703, 0.957, 4.254], [4.63, 4.185, 5.242], [9.094, 8.01, 3.925]]}}, "structure_relaxed_by_dft": {"cubic_cell_side_angstrom": 11.384, "positions_angstrom": {"C": [[8.552, 1.701, 0.809], [3.326, 3.175, 8.18], [1.826, 3.976, 0.7], [4.785, 0.814, 6.166], [6.035, 5.532, 3.078], [5.538, 4.422, 6.893], [8.001, 5.203, 1.056], [1.81, 8.709, 9.452], [7.7, 8.047, 2.827], [6.326, 0.032, 3.588], [4.319, 9.642, 10.722], [7.129, 2.898, 9.868], [4.97, 4.357, 0.552], [0.19, 3.709, 7.387], [6.953, 8.855, 9.58], [6.807, 10.35, 1.031], [0.744, 5.7, 9.723], [0.905, 2.194, 9.961], [3.362, 0.447, 9.126], [5.495, 5.808, 4.445], [3.259, 6.335, 7.993], [5.095, 2.968, 3.78], [3.143, 7.535, 5.523], [4.386, 9.49, 7.709], [2.637, 4.43, 5.519], [7.16, 2.185, 1.4], [3.066, 5.583, 2.815], [6.991, 0.246, 8.237], [3.206, 6.778, 11.222], [6.147, 7.331, 6.999], [10.147, 3.814, 10.967]], "N": [[0.589, 6.484, 6.707], [9.659, 1.55, 8.905], [10.352, 6.887, 4.356], [5.998, 7.325, 0.527], [5.482, 5.829, 9.49], [9.592, 5.703, 7.916]], "Si": [[2.273, 6.863, 9.526], [8.887, 6.679, 9.17], [9.478, 0.131, 5.74], [6.634, 7.046, 8.831], [10.335, 10.353, 10.92], [9.247, 9.202, 5.845], [0.606, 3.958, 10.604], [2.172, 5.793, 1.117], [10.745, 5.198, 3.991], [8.604, 4.7, 6.836], [6.869, 8.937, 6.229], [11.322, 2.031, 8.365], [6.05, 9.017, 11.2], [8.884, 0.141, 8.08], [4.214, 8.894, 2.644], [9.405, 5.536, 11.242], [3.227, 9.883, 9.118], [3.988, 6.917, 3.922], [7.578, 1.005, 4.664], [2.723, 2.159, 9.658], [8.927, 9.17, 9.239], [1.763, 0.616, 1.963], [4.284, 7.702, 7.104], [6.559, 9.59, 2.748], [4.646, 10.284, 5.984], [10.173, 2.662, 1.201], [3.545, 1.325, 7.458], [8.262, 11.298, 0.241], [3.899, 1.12, 1.192], [11.187, 1.436, 4.815], [10.451, 3.574, 5.795], [8.905, 4.34, 2.564], [0.796, 8.859, 11.002], [3.041, 10.604, 3.81], [6.257, 9.902, 8.203], [4.695, 4.457, 2.439], [1.95, 8.934, 5.113], [8.955, 2.502, 10.269], [6.719, 3.679, 0.276], [0.123, 6.631, 0.047], [6.533, 5.807, 6.051], [6.895, 3.378, 7.878], [1.965, 3.292, 6.87], [6.51, 1.323, 6.78], [7.102, 2.929, 3.279], [1.76, 4.596, 3.808], [0.284, 1.0, 11.356], [4.541, 0.137, 10.597], [3.182, 8.635, 0.454], [1.237, 0.871, 6.674], [6.714, 0.948, 9.943], [11.185, 7.718, 5.729], [3.503, 3.191, 0.203], [1.139, 2.92, 2.201], [2.284, 6.141, 6.409], [4.934, 6.114, 11.134], [6.98, 6.615, 1.858], [11.301, 5.453, 8.007], [4.401, 4.891, 8.264], [6.098, 0.616, 1.783], [4.741, 1.047, 4.246], [4.607, 4.188, 5.236], [9.076, 8.002, 3.914]]}}, "run_times": ["melt and quenches on learned NEPs in LAMMPS, and an anneal on PET-MAD-S 1.6, 6 runs (100 atoms): 3,722 to 4,201 s each on 4 vCPUs (AMD EPYC).", "r²SCAN+rVV10 relaxation in VASP, 6 runs (100 atoms): 448 to 927 s each on 16 vCPUs (AMD EPYC, Intel Xeon).", "r²SCAN response to a field in VASP, 2 runs (100 atoms): 815 to 1,278 s each on 16 vCPUs (Intel Xeon).", "r²SCAN+rVV10 force constants in VASP, 2 runs (100 atoms): 366 to 711 s each on 16 vCPUs (AMD EPYC, Intel Xeon).", "r²SCAN+rVV10 elastic constants in VASP, 6 runs (100 atoms): 581 to 1,047 s each on 16 vCPUs (AMD EPYC, Intel Xeon).", "HSE06 levels in VASP, 4 runs (100 atoms): 83 to 131 s each on 16 vCPUs (AMD EPYC, Intel Xeon).", "r²SCAN optical spectrum in VASP, 4 runs (100 atoms): 372 to 903 s each on 16 vCPUs (AMD EPYC).", "r²SCAN response to a field in VASP, with no result, 2 runs: 46 to 5,957 s each on 16 vCPUs (AMD EPYC, Intel Xeon)."]}